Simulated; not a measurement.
{"formula": "Y3Si", "space_group": "Pnma", "property": "phonon spectrum", "method": {"name": "harmonic phonons by finite displacements in r²SCAN", "program": "The DFT code for the forces and phonopy 4.13 for the interpolation, with our own scripts for the force constants and sums"}, "notes": ["The force constants are from frozen waves at 8 distinct wavevectors, on a superlattice that is at least 12 Å across.", "The electrons are smeared by 0.15 eV, which weakens any anomaly that comes from the Fermi surface.", "The zone's boundary is listed only where a wave doubles the cell.", "The k-points can move a metal's low modes far: in our tests a denser mesh raised one by half in one metal, and made a large imaginary one real in another.", "The spectrum is that of this magnetic state, and weak moments that the real metal lacks could hide an instability.", "The dispersion's lines are in the reciprocal axes of the conventional cell, and run from Γ up to the wave that doubles the primitive cell. A point with * is interpolated, which is least sure for the lowest branches, and can make a real mode imaginary.", "r²SCAN can invent an imaginary mode in a magnetic metal: in our test it gave a stable ferromagnet (hcp Co) a large one, in two programs.", "A negative frequency is an imaginary one.", "Wavevectors q are in the reciprocal axes of the conventional cell.", "The remaining notes are on the crystal's structure and ground state.", "r²SCAN can give a metal moments that are too large, or that the real one lacks, and can choose the wrong order."], "caution": "Some of these results are doubtful; see the notes after them.", "structure": {"cell": {"a": 7.669, "b": 9.226, "c": 6.348}, "sites": [["Y", "4c", 0.0331, 0.25, 0.1347], ["Y", "8d", 0.1769, 0.0578, 0.6516], ["Si", "4c", 0.376, 0.25, 0.9346]], "relaxed_in": "r²SCAN", "starting_structure": "a calculated one from the Open Quantum Materials Database"}, "values": {"has_imaginary_modes": null, "most_imaginary_frequency_cm-1": null, "most_imaginary_at": null, "highest_frequency_cm-1": null, "optical_frequencies_at_gamma_cm-1": null, "frequencies_at_zone_boundary_cm-1": null, "dispersion_cm-1": null, "density_of_states": null, "mean_frequency_cm-1": null, "zero_point_energy_meV_per_atom": null, "vibrational_entropy_J_per_K_mol_atoms": null, "isochoric_heat_capacity_J_per_K_mol_atoms": null}, "ground_state": {"method": "r²SCAN", "program": "dft", "energy_above_hull_meV_per_atom": 24, "magnetic_order": "ferromagnetic", "kind_of_order_is_decided_in_this_method": false}, "notes_on_the_results": {"notes": ["Harmonic force constants are symmetric, but those from this crystal's frozen waves depart from that by up to 0.77 eV/Å², where under 0.01 is usual. So the waves' forces are unsound, perhaps because the electrons didn't keep one state as the atoms moved, and they don't show whether the crystal would distort. None of the spectrum's numbers counts as a value.", "The imaginary modes weren't calculated again with more k-points, although too few can make one where the bands are steep.", "There are imaginary modes at 1 of the 8 wavevectors that were calculated. The lowest calculated mode is 325i cm⁻¹ at Γ. It has 74% of its kinetic energy on Y and 26% on Si. Si moves furthest.", "The sums over the modes don't count as values, since they need every mode to be real. With every imaginary mode, which is 1.1% of all, taken as a real one of the same size, the sums over the zone give a mean frequency of 147 cm⁻¹, a zero-point energy of 27.3 meV per atom, and at 298 K an entropy of 37.1 and a heat capacity of 23.7 J/(K·mol of atoms). The lowest gap in the spectrum runs from 183 to 225 cm⁻¹.", "The forces are those of its calculated ferromagnetic order at 0 K.", "The remaining notes are on the crystal's structure and ground state.", "The magnetic order is undecided, since the lowest states are too close to rank with confidence."], "on_the_method": {"known_error": "This calculation's forces are unsound, so the errors that the method had in our tests don't apply to it."}}, "run_times": {"this_property": ["r²SCAN single point, 60 runs (spin-polarised): from 92 s (16 atoms, 256 k-points) to 62 min (32 atoms, 128 k-points) on 16 vCPUs, summing to 27 h.", "phonopy, phonon spectrum and thermal properties from given force constants (16 atoms): 2 s on 4 vCPUs (Intel Xeon).", "phonopy, phonon density of states from given force constants (16 atoms): 1 s on 4 vCPUs (Intel Xeon).", "phonopy, phonon dispersion from given force constants (16 atoms): 1 s on 4 vCPUs (Intel Xeon).", "Together these used 427 vCPU-hours."]}}